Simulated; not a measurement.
{"material": "amorphous SiO₂/largely crystalline HfO₂ with an oxide layer of 50% Ba and 50% Yb", "family": "dipole layers between amorphous silica and largely crystalline hafnia", "design": {"dopant": "Ba", "codopant": "Yb", "share": 50}, "added_cations_1e14_per_cm2": {"Ba": 3.63, "Yb": 3.63}, "method": "Learned potentials made this structure. NEP89 quenched the two films, and PET-MAD relaxed them, and then, with every mass set to 25 u, melted the middle of the stack at 5000 K, held it at 3200 K for 4.5 ps, cooled it to 1400 K in 9 ps and then to 100 K, and relaxed it. r²SCAN in VASP at 420 eV (PAW, Γ point, dipole correction) then relaxed it for up to 12 steps, towards 0.12 eV/Å. Atoms tagged 0 stayed where the potentials put them, and those tagged 2 moved as one body. A threshold shift is the vacuum step of a blank, which is the same stack with a layer of HfO₂, less this stack's. The learned potential is poor for open 4f shells, so it melted Lu in place of Yb, and only the DFT relaxation tells the two apart. There Yb is trivalent, with its 4f electrons held in the core, so their levels are left out of the gap. Our DFT code has no PAW file of Eu, Gd or Yb with 4f in the core, so VASP calculated these cells. The undoped ones are our DFT code's.", "check_against_measurements": "This method missed its check: for six elements, differences between mean shifts were 0.32 V off, where 0.25 was allowed and predicting no change gives 0.44. That supports a large change's direction, and not its size. The other quantities are unchecked. No measured shift was compared for Ba. No measured shift was compared for Yb.", "limits": "There is no silicon channel, gate metal or fixed charge, and the layer was put at the interface by hand. The potentials have no explicit long-range electrostatics. PET-MAD's energies favour large dipoles more than r²SCAN's do, so it probably exaggerates differences between layers. The slab's free faces can set its gap. The melt's height is fixed by an assumed volume for each oxide, which the added thickness mostly repeats.", "note": "This is one small glass. Its step scatters from glass to glass by 0.6 to 1.2 V, depending on the layer, so only the mean of many is a prediction. A state's shares are of its weight inside VASP's PAW spheres, and another division would give other shares.", "zero_of_the_shifts": "The blank only adds HfO₂ to HfO₂, which should shift nothing, yet its vacuum step lies 0.26 ± 0.05 V from that of the stack with no layer, for an unknown cause. So the zero of these shifts is unsure by about that much, and those from the blank were mostly more negative than the measured ones.", "threshold_shift_of_all_cells_V": {"mean": -0.922, "standard_error": 0.08, "cells": 127, "mean_from_the_stack_with_no_layer": -0.654}, "r2SCAN": {"vacuum_step_hafnia_less_silica_eV": 1.179, "slab_gap_eV": 2.986, "highest_filled_state_shares": {"Si": 0.0, "O": 0.95, "Hf": 0.05, "Ba": 0.0, "Yb": 0.0}, "lowest_empty_state_shares": {"Si": 0.26, "O": 0.56, "Hf": 0.01, "Ba": 0.05, "Yb": 0.12}, "threshold_shift_V": -2.723, "largest_force_left_eV_per_angstrom": 0.443, "dopants": {"Ba": {"effective_coordination_number": 4.14, "oxygen_bond_angstrom": 2.624, "share_of_its_oxygens_on_Si": 0.27, "share_of_its_oxygens_on_Hf": 0.8}, "Yb": {"effective_coordination_number": 4.79, "oxygen_bond_angstrom": 2.14, "share_of_its_oxygens_on_Si": 0.24, "share_of_its_oxygens_on_Hf": 0.76}}, "Si_O_Si_bridges": 45, "oxygens_on_one_Si": 6, "O_O_bonds": 0}, "structure_from_the_learned_potentials": {"cell_angstrom": [10.5, 10.5, 29.0], "elements": "Si O Si Si Si O O O O Si O O Si O O O O O Si O O Si O O Si Si O Si O Si O O O O Si O O Si O Si O O O Si Si O Si Si Si O Si O O O Si O O O O O O O O Si O O O O O Si O O Hf O Hf O O O O O O Hf O O O Hf Hf O Hf O O Hf Hf Hf O O Hf O Hf O O Hf Hf Hf O Hf O O O Hf O O Hf Hf Hf O O O O O O Hf O O Hf O O O O O O O O O O Hf O O Hf Hf O O O O O Ba O O Yb O Ba O O Yb Yb Yb Ba O O O Ba O", "tags": "000010011100010000011100110110011101101110000110110000111001101111001000221212122212212122222111211121122122221122122121122111222221111112111111111111111111111111", "positions_angstrom": [[8.664, 9.329, 6.106], [10.185, 8.838, 6.045], [7.684, 6.596, 5.959], [7.259, 2.282, 8.385], [7.828, 8.784, 11.598], [2.057, 10.131, 6.027], [5.978, 1.662, 7.591], [2.368, 6.057, 11.192], [4.538, 7.502, 11.723], [2.719, 2.331, 9.004], [9.453, 3.037, 5.112], [3.985, 9.291, 7.502], [4.941, 5.082, 6.132], [10.208, 10.235, 9.496], [10.035, 4.465, 7.361], [1.264, 8.725, 8.091], [8.048, 9.364, 7.626], [1.68, 3.224, 8.158], [7.469, 8.053, 8.426], [3.79, 9.978, 12.429], [3.556, 7.313, 9.283], [2.177, 9.771, 12.33], [6.226, 5.941, 5.616], [8.746, 0.332, 5.496], [5.158, 4.333, 9.057], [3.829, 6.506, 10.654], [8.416, 2.32, 7.27], [9.21, 0.685, 10.391], [4.093, 3.152, 9.23], [5.539, 1.998, 6.045], [4.389, 0.881, 5.775], [10.453, 5.868, 12.157], [0.23, 7.545, 10.129], [7.963, 1.395, 9.589], [3.386, 0.126, 6.816], [2.134, 2.001, 10.481], [0.453, 4.956, 9.783], [2.026, 5.938, 5.98], [8.702, 10.171, 11.547], [4.867, 9.116, 11.59], [6.678, 3.677, 9.085], [6.88, 1.986, 5.123], [7.811, 8.13, 5.358], [4.512, 8.522, 8.803], [0.859, 4.606, 8.275], [10.082, 1.869, 11.106], [1.094, 2.021, 11.741], [1.22, 8.806, 6.469], [0.751, 6.173, 10.818], [4.934, 5.312, 10.372], [9.922, 4.499, 5.732], [8.8, 5.603, 5.337], [1.813, 5.718, 7.58], [5.887, 7.891, 8.285], [2.353, 8.066, 14.964], [1.228, 3.208, 12.798], [6.358, 9.381, 12.041], [4.932, 5.23, 7.736], [3.539, 5.602, 5.514], [1.845, 9.344, 10.788], [1.406, 8.745, 16.109], [0.9, 5.006, 5.216], [4.729, 9.539, 10.03], [0.76, 8.991, 9.601], [7.782, 8.153, 10.027], [8.255, 7.673, 12.622], [4.967, 3.49, 5.821], [1.839, 7.519, 5.726], [1.786, 8.744, 13.518], [8.409, 1.913, 5.698], [7.998, 6.759, 7.573], [3.024, 1.074, 8.06], [6.139, 5.268, 22.362], [7.251, 3.518, 22.072], [4.564, 0.063, 19.793], [9.972, 0.016, 21.874], [0.774, 0.088, 18.164], [7.581, 1.769, 23.886], [5.87, 6.974, 18.439], [4.772, 1.765, 23.838], [9.971, 3.511, 21.87], [3.475, 0.015, 23.461], [3.31, 7.067, 17.879], [2.002, 0.014, 22.069], [7.252, 0.02, 22.072], [1.925, 8.771, 18.393], [0.887, 1.765, 22.351], [3.322, 3.613, 18.063], [0.889, 8.765, 22.354], [2.33, 8.766, 23.883], [2.33, 1.768, 23.877], [8.727, 3.515, 23.459], [0.889, 5.264, 22.352], [9.792, 3.5, 19.656], [0.581, 1.767, 20.193], [8.619, 1.795, 19.467], [6.14, 8.769, 22.36], [3.337, 1.725, 19.787], [9.772, 7.028, 19.746], [8.637, 5.245, 19.964], [4.723, 0.018, 21.878], [4.404, 7.012, 19.829], [8.125, 4.028, 15.614], [8.726, 0.018, 23.461], [7.583, 5.266, 23.888], [2.021, 1.882, 18.259], [10.024, 1.766, 23.83], [4.773, 5.267, 23.836], [2.001, 7.015, 22.07], [6.136, 1.768, 22.361], [5.928, 1.493, 16.19], [5.769, 1.747, 20.317], [3.475, 7.014, 23.462], [3.473, 3.515, 23.461], [9.811, 0.071, 19.642], [9.97, 7.014, 21.87], [4.773, 8.765, 23.833], [3.309, 8.728, 19.936], [2.33, 5.265, 23.882], [8.547, 2.082, 16.017], [3.408, 10.275, 17.968], [8.729, 7.016, 23.462], [7.583, 8.772, 23.887], [7.093, 3.994, 13.989], [4.614, 3.447, 19.739], [3.4, 5.296, 20.002], [4.722, 7.016, 21.877], [10.025, 5.263, 23.827], [4.722, 3.516, 21.878], [2.002, 3.517, 22.065], [10.025, 8.761, 23.829], [8.656, 8.824, 19.983], [0.67, 8.792, 20.113], [5.881, 8.802, 20.219], [0.694, 3.447, 18.191], [7.172, 8.801, 18.574], [0.614, 5.292, 20.195], [7.251, 7.019, 22.077], [7.428, 1.7, 17.697], [7.153, 5.23, 18.568], [3.912, 8.436, 15.271], [8.363, 7.05, 18.159], [6.039, 3.397, 18.258], [5.906, 5.176, 20.226], [1.382, 0.653, 12.635], [9.456, 7.519, 15.968], [2.38, 1.757, 16.28], [2.117, 6.45, 14.804], [0.889, 5.04, 13.781], [6.378, 8.662, 16.539], [7.74, 5.276, 12.022], [8.486, 3.849, 17.822], [9.732, 5.041, 15.015], [4.888, 10.233, 16.436], [1.929, 5.284, 18.503], [5.146, 7.014, 16.474], [0.295, 0.76, 15.472], [0.59, 7.092, 18.162], [8.518, 10.292, 17.865], [6.677, 5.395, 16.397], [4.502, 3.36, 15.826], [6.006, 0.07, 18.331]]}, "structure_after_r2SCAN": {"cell_angstrom": [10.5, 10.5, 29.0], "elements": "Si O Si Si Si O O O O Si O O Si O O O O O Si O O Si O O Si Si O Si O Si O O O O Si O O Si O Si O O O Si Si O Si Si Si O Si O O O Si O O O O O O O O Si O O O O O Si O O Hf O Hf O O O O O O Hf O O O Hf Hf O Hf O O Hf Hf Hf O O Hf O Hf O O Hf Hf Hf O Hf O O O Hf O O Hf Hf Hf O O O O O O Hf O O Hf O O O O O O O O O O Hf O O Hf Hf O O O O O Ba O O Yb O Ba O O Yb Yb Yb Ba O O O Ba O", "tags": "000010011100010000011100110110011101101110000110110000111001101111001000221212122212212122222111211121122122221122122121122111222221111112111111111111111111111111", "positions_angstrom": [[8.664, 9.329, 6.106], [10.185, 8.838, 6.045], [7.684, 6.596, 5.959], [7.259, 2.282, 8.385], [7.792, 8.782, 11.596], [2.057, 10.131, 6.027], [5.978, 1.662, 7.591], [2.405, 5.962, 11.117], [4.499, 7.514, 11.714], [2.732, 2.333, 8.995], [9.453, 3.037, 5.112], [3.985, 9.291, 7.502], [4.941, 5.082, 6.132], [10.124, 10.16, 9.468], [10.035, 4.465, 7.361], [1.264, 8.725, 8.091], [8.048, 9.364, 7.626], [1.68, 3.224, 8.158], [7.469, 8.053, 8.426], [3.726, 10.004, 12.377], [3.563, 7.31, 9.268], [2.125, 9.728, 12.155], [6.226, 5.941, 5.616], [8.746, 0.332, 5.496], [5.168, 4.34, 9.064], [3.838, 6.496, 10.641], [8.416, 2.32, 7.27], [9.168, 0.649, 10.359], [4.102, 3.159, 9.216], [5.539, 1.998, 6.045], [4.389, 0.881, 5.775], [10.49, 5.796, 12.173], [0.286, 7.546, 10.197], [7.918, 1.363, 9.568], [3.386, 0.126, 6.816], [2.145, 1.941, 10.433], [0.419, 4.982, 9.759], [2.026, 5.938, 5.98], [8.654, 10.176, 11.544], [4.836, 9.125, 11.596], [6.692, 3.688, 9.049], [6.88, 1.986, 5.123], [7.811, 8.13, 5.358], [4.512, 8.522, 8.803], [0.859, 4.606, 8.275], [10.059, 1.854, 10.992], [1.066, 1.956, 11.651], [1.22, 8.806, 6.469], [0.787, 6.141, 10.858], [4.972, 5.332, 10.353], [9.922, 4.499, 5.732], [8.8, 5.603, 5.337], [1.813, 5.718, 7.58], [5.887, 7.891, 8.285], [2.064, 7.944, 14.566], [1.224, 3.168, 12.643], [6.328, 9.369, 12.064], [4.932, 5.23, 7.736], [3.539, 5.602, 5.514], [1.933, 9.457, 10.564], [1.058, 8.715, 15.564], [0.9, 5.006, 5.216], [4.763, 9.536, 10.023], [0.744, 8.976, 9.581], [7.774, 8.156, 10.022], [8.232, 7.667, 12.611], [4.967, 3.49, 5.821], [1.839, 7.519, 5.726], [1.626, 8.487, 13.031], [8.409, 1.913, 5.698], [7.998, 6.759, 7.573], [3.024, 1.074, 8.06], [5.793, 5.288, 21.697], [6.904, 3.538, 21.407], [4.193, 0.079, 19.15], [9.626, 0.035, 21.209], [0.439, 0.108, 17.564], [7.235, 1.788, 23.221], [5.552, 6.99, 17.85], [4.426, 1.785, 23.173], [9.625, 3.53, 21.205], [3.128, 0.035, 22.796], [2.994, 7.119, 17.292], [1.656, 0.034, 21.404], [6.906, 0.04, 21.407], [1.584, 8.802, 17.79], [0.541, 1.785, 21.686], [2.997, 3.618, 17.414], [0.543, 8.785, 21.689], [1.984, 8.786, 23.219], [1.983, 1.788, 23.212], [8.38, 3.535, 22.794], [0.542, 5.284, 21.687], [9.447, 3.564, 19.022], [0.246, 1.814, 19.514], [8.292, 1.829, 18.832], [5.793, 8.789, 21.695], [3.011, 1.745, 19.133], [9.455, 7.042, 19.126], [8.289, 5.293, 19.407], [4.377, 0.038, 21.213], [4.064, 7.049, 19.204], [7.642, 3.943, 15.166], [8.38, 0.037, 22.796], [7.237, 5.286, 23.223], [1.628, 1.952, 17.651], [9.678, 1.786, 23.165], [4.427, 5.286, 23.172], [1.655, 7.035, 21.405], [5.79, 1.788, 21.696], [5.474, 1.506, 15.607], [5.465, 1.75, 19.603], [3.129, 7.034, 22.797], [3.126, 3.535, 22.796], [9.466, 0.086, 19.029], [9.623, 7.034, 21.205], [4.426, 8.785, 23.169], [2.967, 8.777, 19.311], [1.984, 5.285, 23.218], [8.057, 2.028, 15.59], [3.066, 10.3, 17.29], [8.382, 7.035, 22.797], [7.236, 8.791, 23.222], [6.689, 3.904, 13.468], [4.279, 3.469, 19.087], [3.087, 5.315, 19.349], [4.375, 7.035, 21.212], [9.678, 5.283, 23.162], [4.375, 3.535, 21.214], [1.656, 3.537, 21.4], [9.678, 8.78, 23.165], [8.322, 8.83, 19.387], [0.325, 8.829, 19.475], [5.53, 8.817, 19.578], [0.35, 3.535, 17.555], [6.864, 8.781, 17.991], [0.272, 5.313, 19.548], [6.905, 7.039, 21.412], [6.938, 1.654, 17.26], [6.842, 5.278, 18.004], [3.61, 8.392, 14.76], [8.032, 7.056, 17.573], [5.745, 3.425, 17.618], [5.563, 5.178, 19.586], [1.279, 0.564, 12.509], [8.944, 7.519, 15.318], [1.742, 1.932, 15.648], [1.921, 6.31, 14.579], [0.65, 4.776, 13.857], [6.131, 8.606, 15.905], [7.856, 5.168, 11.841], [8.216, 3.983, 17.252], [9.217, 4.927, 14.485], [4.612, 10.17, 15.825], [1.614, 5.326, 17.88], [4.841, 6.972, 15.906], [-0.307, 0.648, 15.107], [0.283, 7.111, 17.564], [8.185, 10.273, 17.289], [6.32, 5.412, 15.808], [4.018, 3.274, 15.1], [5.664, 0.017, 17.695]]}, "run_times": ["melt and quench of 2 cells with the learned potential PET-MAD, 64 runs (162 atoms): 2,030 to 5,521 s each on 4 vCPUs (AMD EPYC, Intel Xeon).", "r²SCAN relaxation in VASP, 128 runs (162 atoms): 865 to 6,816 s each on 16 vCPUs (AMD EPYC, Intel Xeon).", "HSE06 single point in VASP, 4 runs (162 atoms): 1,138 to 2,024 s each on 16 vCPUs (AMD EPYC, Intel Xeon)."]}